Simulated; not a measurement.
{"formula": "BaCe2Se3", "space_group": "P-3m1", "property": "plasma frequency and Fermi velocity", "method": {"name": "r²SCAN+rVV10", "program": "The DFT code and BoltzTraP2 26.3.1", "known_error": "In our tests on 28 metals, its plasma frequencies missed the measured ones by 13% in the median and were mostly too high, most of all in the magnets Fe and FeSn, at 1.7 and 2.6 times the measured."}, "notes": ["BoltzTraP2 interpolated the bands from 3178 irreducible k-points. The sums over the Fermi surface are at 300 K, without spin–orbit coupling, averaged over magnetic domains. The plasma frequency is Drude's, unscreened. All electrons are taken to have one mean free path λ, which isn't calculated. Correlations that make electrons heavier are left out.", "These are the figures of the magnetic order that is given, and can change much with that order.", "Where Ce's 4f states lie at the Fermi level, their correlation can make the real velocity and plasma frequency far lower.", "The remaining notes are on the crystal's structure and ground state.", "r²SCAN leaves the 4f electron of trivalent Ce at the Fermi level, which can make an insulator a metal. A partly filled 4f shell has several states in r²SCAN, and a calculation can end in one that is up to 0.1 eV per atom above the lowest.", "r²SCAN+rVV10 can give a metal moments that are too large, or that the real one lacks, and can choose the wrong order."], "structure": {"cell": {"a": 4.345, "c": 10.869}, "sites": [["Ba", "1a", 0, 0, 0], ["Ce", "2d", "1/3", "2/3", 0.346], ["Se", "1b", 0, 0, 0.5], ["Se", "2d", "1/3", "2/3", 0.8118]], "relaxed_in": "r²SCAN+rVV10", "starting_structure": "a calculated one from the Open Quantum Materials Database"}, "values": {"plasma_frequency_eV": 2.43, "rms_fermi_velocity_1e5_m_per_s": 3.23, "resistivity_times_mean_free_path_1e-16_ohm_m2": 28.9, "lowest_plasma_frequency_eV": 2.27, "highest_plasma_frequency_eV": 2.51, "resistivity_times_mean_free_path_along_best_axis_1e-16_ohm_m2": 26.0, "resistivity_times_mean_free_path_along_worst_axis_1e-16_ohm_m2": 37.4}, "ground_state": {"method": "r²SCAN+rVV10", "program": "dft", "energy_above_hull_meV_per_atom": 21, "magnetic_order": "antiferromagnetic"}, "notes_on_the_results": {"notes": ["The plasma frequency is 2.51 eV in the ab plane and 2.27 along c, with a root mean square of 2.43. On their own k-mesh, these sums have 0.64 states per eV and atom at the Fermi level.", "The resistivity times λ is 26.0 × 10⁻¹⁶ Ω m² in the ab plane and 37.4 along c, with a harmonic mean of 28.9."]}, "run_times": {"this_property": ["r²SCAN+rVV10 single point with band energies, 14 runs (12 atoms, 270 k-points, spin-polarised): from 86 s (bands at 320 k-points) to 14 min (bands at 584 k-points) on 16 vCPUs, summing to 83 min.", "BoltzTraP2, band interpolation and Boltzmann transport, 4 runs (12 atoms, 18 bands): from 3 s (65 irreducible k-points) to 14 s (1,168 irreducible k-points) on 4 vCPUs (AMD EPYC), summing to 26 s.", "BoltzTraP2, band interpolation and Boltzmann transport (12 atoms, 18 bands, 3,178 irreducible k-points): 29 s on 32 vCPUs (AMD EPYC).", "Together these used 22 vCPU-hours."]}}